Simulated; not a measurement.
{"formula": "Ni3AuN", "space_group": "Cmmm", "property": "Bader charges", "method": {"name": "r²SCAN, with Bader's analysis of the density", "program": "our DFT code", "known_error": "In our tests on over 100 crystals, our DFT code's and VASP's mean charges of an element differed by 0.01 e in the median, and by about 0.3 e at most, in perchlorates, where our DFT code's match a calculation with all the electrons."}, "notes": ["A Bader charge is not an oxidation state: in a salt it's usually smaller, and in an alloy it also counts how the atoms share the space.", "Our own script averages the atoms' charges, and gives any maximum of the density on a bond between two like atoms of a non-metal or metalloid to those atoms.", "Electrons between the atoms, as in an electride, count as an atom's unless the density has a maximum there.", "The values leave out spin–orbit coupling."], "structure": {"cell": {"a": 5.395, "b": 11.012, "c": 3.737}, "sites": [["Ni", "4e", 0.25, 0.25, 0], ["Ni", "4g", 0.2334, 0, 0], ["Ni", "4j", 0, 0.1262, 0.5], ["Au", "4j", 0, 0.3738, 0.5], ["N", "4i", 0, 0.1304, 0]], "relaxed_in": "r²SCAN", "starting_structure": "a calculated one from the Alexandria database"}, "values": {"mean_charges_e": {"Ni": 0.55, "Au": -0.48, "N": -1.18}, "mean_basin_volumes_Å3": {"Ni": 9.8, "Au": 18.5, "N": 7.8}}, "ground_state": {"method": "r²SCAN", "program": "our DFT code", "energy_above_hull_meV_per_atom": 46, "magnetic_order": "none"}, "notes_on_the_results": {"notes": ["The remaining notes are on the crystal's structure and ground state.", "The crystal lies 46 meV per atom above another structure of this formula, one built by analogy with a form of Ni₃CuN, in space group Pm-3m."]}, "run_times": {"this_property": ["Our DFT code, r²SCAN single point with Bader charges (10 atoms, 880 k-points): 53 s on 4 vCPUs (Intel Xeon)."]}}